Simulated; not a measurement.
{"formula": "V2RhGe", "space_group": "P2_1/m", "property": "magnetic ground state among collinear orders", "method": {"name": "r²SCAN", "program": "dft", "known_error": "On metals of V to Ni other than oxides and halides in our tests, it told rightly whether a magnet has a net moment or is an antiferromagnet in 82 of 96, made strong magnets' net moments 14% too large on average, and gave moments to 13 of 22 that have no magnetic order. Its competing phases and elements may have used any of our builds. Put on one zero, their energies agreed within 0.13 meV per atom in nine of ten, but about one magnetic run in fifty ended in another state."}, "notes": ["The moments are spins alone, and a site's is that within a sphere whose radius is about 0.4 of its atom's shortest bond.", "A label such as V1 counts that element's sites, in the structure's order.", "Moments that are too large can reverse the polarisation's sign, as they do in iron.", "In our tests r²SCAN made most magnetic metals' net moments too large, a few by over half. A weak moment can be several times too large, and even a large one may not be real."], "caution": "Some of these results are doubtful; see the notes after them.", "values": {"magnetic_order": "ferrimagnetic", "kind_of_order_is_decided_in_this_method": true, "net_moment_μB_per_formula_unit": 0.48, "magnetisation_T": 0.1, "site_moments_μB": {"V1": -1.05, "V2": 1.36, "Rh": 0.08}, "spin_polarisation_at_fermi_level_percent": -45, "list_of_orders": [{"order": "the ground state's order (spins opposed in all of the V1–V2 pairs at 2.58 Å, all at 2.60 Å, all at 2.64 Å and none of the V2–V2 pairs at 4.07 Å)", "energy_meV_per_magnetic_atom": -49}, {"order": "spins opposed in all of the V1–V2 pairs at 2.58 Å, all at 2.60 Å, all at 2.64 Å and all of the V2–V2 pairs at 4.07 Å", "energy_meV_per_magnetic_atom": -40}, {"order": "spins opposed in all of the V1–V2 pairs at 2.58 Å, all at 2.60 Å, none at 2.64 Å and all of the V2–V2 pairs at 4.07 Å (0.6 to 0.9 μB on V)", "energy_meV_per_magnetic_atom": -14.7}, {"order": "no moments", "energy_meV_per_magnetic_atom": 0}]}, "structure": {"cell": {"a": 5.188, "b": 4.329, "c": 5.301, "beta": 113.08}, "sites": [["V", "2e", 0.1356, 0.25, 0.3591], ["V", "2e", 0.6354, 0.25, 0.3539], ["Rh", "2e", 0.1584, 0.25, 0.8597], ["Ge", "2e", 0.6557, 0.25, 0.8469]], "relaxed_in": "r²SCAN", "starting_structure": "a calculated one from the Alexandria database"}, "ground_state": {"method": "r²SCAN", "program": "dft", "energy_above_hull_meV_per_atom": 49}, "notes_on_the_results": {"notes": ["By their coarse meshes of k-points, the list's energies can be several meV off.", "The polarisation is averaged over about 0.1 eV, and is negative since it favours the minority spin.", "Spins are opposed in all of the V1–V2 pairs at 2.58 Å and in all at 2.60 Å.", "This is the lowest state found from 35 collinear starts. The list's distances and energies, per V, are from rougher runs with fewer k-points, on one structure close to the final one. With the two compared states relaxed and with the full k-points, this state lies 33 meV per V below the state without moments. The list leaves out further states, from −1.6 up."]}}